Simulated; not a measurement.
{"material": "amorphous Ta₆₆Ti₂₅La₉ oxide", "family": "optical oxide films and glasses", "design": {"base": "Ta", "second": "La", "second_percent": 9, "third": "Ti", "third_percent": 25, "fourth": null, "fourth_percent": 0}, "nominal_atomic_percent": {"La": 2.74, "O": 69.56, "Ta": 20.09, "Ti": 7.61}, "method": "One cell of this glass, which learned potentials quenched from the melt and DFT then relaxed. One cell's values scatter about the glass's. Springs kept the hot anions from pairing. So fast a quench leaves more disorder than a real glass has, and the composition may really crystallise or unmix. VASP then calculated the cells in r²SCAN+rVV10 at one k-point, without spin. A cell counts as relaxed if no force is over 0.15 eV/Å. A learned potential proposes how the ions follow a strain or a field, and directions in which it slides are pinned. That can leave one cell's modulus a fifth too high. The moduli are Voigt's averages, an upper bound. Neighbours are counted within 1.32 times the cation's usual distance to its three nearest anions, and their means are over the cations. The mean bond length averages each kind of bond's median. The formation energy is from the elements' crystals and molecules, whose runs had their own cutoff and k-meshes, with no correction. The electrons' responses are plain r²SCAN's. The spectrum is of independent electrons on a finer mesh, with the empty bands raised by HSE06's shift. Tauc's line is fitted where α is 30,000 to 200,000 per cm, and no gap is given where it ends well below the cells' lowest transitions. The index is at 633 nm, from ε∞ in a finite field, with that spectrum's dispersion.", "check_against_measurements": {"summary": "Against measurements on dense films and bulk glasses of oxides and oxynitrides, this method's mean error, and its root-mean-square error in a change, were: density 1% low and 5% (45 cases); Young's modulus 18% low and 21% (29 cases); index 1% high and 3% (34 cases); dielectric constant κ 3% low and 37% (76 cases); Tauc gap 13% low and 23% (31 cases, and 1 with no value). Over amorphous materials of all sorts, they were 1% high and 2% for 50 bond lengths, and 1% high and 13% for 53 coordination numbers. No formation energy or thermal conductivity was compared.", "properties": {"density": {"bar": "met", "least_change_taken_as_resolved": "12%"}, "Young's modulus": {"bar": "missed, with an error in a change of 21% (23% among films), against a bar of 11% and 64% for predicting no change", "least_change_taken_as_resolved": "26%"}, "refractive index": {"bar": "missed, with an error in a change of 4.1% among films, against a bar of 3.5% and 19% for predicting no change", "least_change_taken_as_resolved": "7%"}, "dielectric constant κ": {"bar": "missed, with an error in a change of 37% (45% among films), against a bar of 15% and 90% for predicting no change", "least_change_taken_as_resolved": "57%"}, "Tauc gap": {"bar": "missed, with an error in a change of 23%, against a bar of 9% and 39% for predicting no change", "least_change_taken_as_resolved": "26%"}, "mean bond length": {"bar": "missed, with an error in a change of 2.7% among films, against a bar of 2% and 22% for predicting no change", "least_change_taken_as_resolved": "4%"}, "mean coordination number": {"bar": "missed, with an error in a change of 13% (15% among films), against a bar of 10% and 69% for predicting no change", "least_change_taken_as_resolved": "17%"}}}, "atoms_in_the_cell": {"La": 2, "O": 69, "Ta": 20, "Ti": 8}, "density_g_per_cm3": 7.025, "youngs_modulus_gpa": 98.342, "mean_coordination": 5.833, "mean_bond_length_angstrom": 1.99, "formation_energy_ev_per_atom": -3.155, "bulk_modulus_gpa": 70.504, "shear_modulus_gpa": 38.793, "failures": [], "structure_from_the_learned_potential": {"cubic_cell_side_angstrom": 11.113, "positions_angstrom": {"La": [[5.175, 8.141, 4.53], [0.882, 4.57, 10.671]], "O": [[6.766, 9.207, 9.243], [5.4, 10.437, 0.268], [7.486, 6.017, 7.119], [10.645, 7.559, 5.442], [8.191, 9.507, 1.14], [4.952, 7.932, 10.622], [5.466, 10.824, 7.984], [2.292, 7.58, 6.319], [3.979, 0.475, 2.938], [6.607, 5.907, 2.371], [8.781, 10.745, 8.243], [1.342, 3.358, 2.262], [5.794, 8.345, 2.046], [3.807, 6.526, 1.446], [2.325, 0.33, 6.967], [8.948, 7.24, 2.295], [7.14, 0.896, 1.726], [5.468, 4.883, 0.135], [6.789, 2.448, 7.513], [8.782, 1.463, 4.47], [0.105, 3.729, 5.036], [9.983, 4.992, 2.744], [6.317, 10.231, 3.629], [6.189, 3.987, 5.61], [7.354, 0.259, 6.065], [3.792, 2.231, 8.114], [5.763, 2.138, 10.277], [9.942, 5.484, 10.011], [4.866, 1.75, 5.718], [1.372, 0.751, 1.624], [1.951, 8.595, 0.433], [8.924, 7.747, 8.318], [1.812, 1.476, 4.311], [10.195, 8.08, 11.06], [10.202, 2.321, 7.967], [10.767, 10.165, 0.972], [2.573, 5.902, 8.77], [10.579, 0.268, 6.023], [9.248, 1.108, 10.538], [8.642, 3.527, 6.251], [7.382, 6.758, 10.93], [3.817, 3.285, 3.299], [4.376, 10.418, 5.513], [7.887, 3.415, 1.091], [1.135, 5.867, 1.509], [8.704, 9.165, 6.154], [10.094, 5.631, 7.001], [1.313, 9.767, 4.834], [7.564, 4.318, 9.3], [1.105, 3.949, 7.817], [4.533, 5.905, 4.504], [7.937, 3.868, 3.651], [3.087, 4.04, 6.091], [0.865, 8.281, 8.983], [3.522, 2.047, 0.818], [1.521, 6.029, 4.078], [2.907, 8.131, 3.494], [2.907, 3.546, 9.915], [6.42, 1.898, 3.898], [0.439, 8.157, 2.778], [9.459, 9.928, 3.608], [4.936, 4.778, 7.999], [9.862, 1.788, 2.09], [3.581, 0.046, 9.759], [3.671, 8.731, 8.526], [0.297, 10.944, 9.785], [8.079, 6.658, 4.764], [6.321, 8.512, 6.534], [0.449, 2.418, 10.794]], "Ta": [[3.896, 1.834, 10.142], [7.177, 9.854, 7.476], [5.643, 6.785, 0.894], [0.523, 4.616, 3.35], [6.591, 10.174, 1.688], [4.954, 9.595, 9.689], [2.186, 7.386, 1.867], [3.009, 4.115, 8.029], [6.691, 4.411, 7.547], [10.809, 1.038, 0.647], [7.285, 2.237, 5.665], [8.092, 2.238, 2.707], [2.605, 1.794, 2.552], [10.501, 3.823, 6.79], [4.431, 4.136, 4.807], [8.959, 7.158, 6.395], [6.729, 3.66, 10.809], [8.993, 7.017, 10.047], [1.253, 7.889, 4.764], [9.833, 8.84, 2.114]], "Ti": [[9.112, 10.782, 5.2], [1.25, 0.285, 5.529], [4.13, 0.599, 6.963], [2.341, 7.615, 8.156], [5.138, 0.438, 4.27], [8.194, 5.722, 3.191], [0.532, 9.248, 10.514], [9.951, 0.767, 8.928]]}}, "structure_relaxed_by_dft": {"cubic_cell_side_angstrom": 10.836, "positions_angstrom": {"La": [[5.535, 7.848, 4.512], [0.639, 4.492, 9.723]], "O": [[6.892, 8.714, 9.486], [5.053, 10.563, 10.707], [7.452, 5.591, 7.061], [10.302, 7.05, 5.147], [7.744, 9.925, 1.277], [4.408, 7.508, 10.057], [5.804, 10.116, 7.82], [2.153, 7.411, 5.967], [4.376, 0.547, 2.364], [6.13, 6.407, 2.403], [8.807, 10.639, 8.585], [1.294, 3.083, 1.918], [5.326, 8.5, 1.466], [3.41, 6.273, 1.385], [2.179, 0.04, 6.503], [8.479, 7.228, 1.444], [6.731, 1.748, 1.526], [5.174, 4.546, 0.553], [7.082, 2.16, 7.677], [8.24, 1.14, 4.154], [0.407, 3.623, 4.656], [9.557, 5.134, 3.035], [6.108, 10.042, 3.554], [6.009, 3.538, 5.983], [7.727, 10.808, 6.214], [3.707, 1.786, 7.822], [5.312, 2.148, 10.13], [9.492, 5.673, 9.944], [5.192, 0.942, 6.024], [1.09, 0.901, 2.944], [1.768, 8.468, 0.324], [8.708, 7.614, 8.22], [3.028, 1.201, 4.348], [9.778, 8.527, 10.601], [9.845, 2.63, 8.111], [10.556, 10.399, 1.301], [2.481, 5.56, 8.223], [10.533, 1.065, 5.607], [9.079, 1.307, 0.09], [8.557, 3.071, 5.687], [6.76, 6.322, 10.455], [3.799, 3.34, 2.935], [4.168, 9.708, 5.282], [7.782, 4.075, 1.476], [0.767, 5.609, 1.133], [9.244, 8.983, 6.33], [9.921, 5.245, 6.796], [0.507, 9.637, 4.741], [7.441, 3.881, 9.524], [1.258, 3.456, 7.29], [4.645, 5.756, 4.544], [6.857, 4.218, 3.655], [3.504, 3.671, 5.765], [1.056, 8.077, 8.552], [2.628, 1.189, 0.606], [1.475, 5.953, 3.569], [2.523, 8.179, 3.21], [2.78, 3.171, 9.589], [5.976, 2.024, 4.043], [0.068, 7.936, 2.563], [8.946, 9.459, 3.618], [4.885, 4.471, 8.177], [9.616, 2.506, 2.436], [3.432, 10.498, 8.95], [3.921, 8.48, 7.73], [0.504, 0.019, 9.408], [7.82, 6.632, 4.466], [6.964, 8.067, 6.382], [0.33, 2.371, 10.481]], "Ta": [[3.634, 1.44, 9.822], [7.678, 9.398, 7.718], [5.179, 6.527, 0.746], [0.44, 4.498, 2.975], [5.931, 10.236, 1.603], [4.979, 9.162, 9.344], [1.789, 7.173, 1.693], [3.12, 3.679, 7.625], [6.643, 4.079, 7.759], [10.696, 1.506, 1.267], [7.052, 1.757, 5.823], [7.679, 2.581, 2.939], [2.791, 1.772, 2.465], [10.288, 3.478, 6.394], [4.865, 3.976, 4.436], [8.706, 6.922, 6.245], [6.533, 3.351, 0.203], [8.435, 7.105, 10.131], [1.06, 7.788, 4.483], [9.386, 8.97, 1.848]], "Ti": [[9.294, 10.438, 5.118], [1.287, 0.452, 4.972], [3.911, 10.688, 7.006], [2.487, 7.33, 7.736], [4.77, 0.302, 4.3], [7.836, 5.795, 2.823], [0.561, 9.157, 9.929], [9.84, 1.185, 9.283]]}}, "run_times": ["melt and quench on the learned potential PET-MAD-S 1.6 (with VASP's single points, to correct its pressure), 6 runs (98 to 102 atoms): 5,262 to 11,836 s each on 4 vCPUs (AMD EPYC, Intel Xeon).", "r²SCAN+rVV10 relaxation in VASP, 6 runs (98 to 102 atoms): 1,604 to 4,037 s each on 16 vCPUs (AMD EPYC, Intel Xeon).", "r²SCAN response to a field in VASP, 4 runs (98 to 102 atoms): 1,751 to 2,999 s each on 16 vCPUs (AMD EPYC, Intel Xeon).", "r²SCAN+rVV10 force constants in VASP, 4 runs (98 to 102 atoms): 738 to 979 s each on 16 vCPUs (AMD EPYC, Intel Xeon).", "r²SCAN+rVV10 elastic constants in VASP, 6 runs (98 to 102 atoms): 1,182 to 2,652 s each on 16 vCPUs (AMD EPYC, Intel Xeon).", "HSE06 levels in VASP, 4 runs (98 to 102 atoms): 205 to 735 s each on 16 vCPUs (AMD EPYC).", "r²SCAN optical spectrum in VASP, 4 runs (98 to 102 atoms): 983 to 1,185 s each on 16 vCPUs (AMD EPYC)."]}